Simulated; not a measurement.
{"series": "H, at the vacancy that O153 leaves in a stack of SiO₂ on Si(001) (model 3), and in stacks of the same bonding, by the channel's share of Ge", "what_changes": "the channel's share of Ge", "about": "These values are gathered from the members' own records, and the series may have further members that aren't given here. A pair of members is compared in the methods that have both. The methods disagree on it if two put it in opposite orders, each by more than any stated margin, and it's otherwise too close to tell if one is within that margin. Signs are counted likewise. A percentage is null where the mean size is within the margin. Agreement between methods doesn't show that they're right.", "quantities": [{"quantity": "the binding energy against the free atoms or radicals, in eV, with the Fermi level at mid-gap in the material that each member names", "methods_and_checks": [{"for": ["25%: a vacancy of O, with Si₀.₇₅Ge₀.₂₅"], "about": "Plane-wave PAW DFT, with waves that fade out about a cutoff of 510 eV and end at 561, the one k-point (¼, ¼, ¼) and 0.01 eV of Gaussian smearing. The meta-GGA r²SCAN and the screened hybrid HSE06 each relaxed all the atoms, at a fixed lattice. The learned potential PET-MAD proposed the forms. Each defect is in its lowest held charge, and a group such as OH is whole unless a note says otherwise. A layer's band edges are calculated apart, in the same functional on a k-mesh, and lined up by the potential at its inner atoms. They are the bulk material's, and lack a thin layer's confinement, though a monolayer's are those of the lone sheet. A crystal's have r²SCAN's shift from spin–orbit coupling, which nothing else has, and a glass's lie in the tails of its bands. Against 10 measured activation energies of H₂'s reaction with dangling bonds and of the H's loss, with zero-point terms, HSE06 was 0.35 eV off on average (16% of their size). That missed our marks, but beat predicting no change between like cases. The others' mean misses were: HISS 0.36 eV (17%), r²SCAN 0.39 eV (18%). At the Si and Ge of a channel, its barriers counted from H₂ in the gas were on average 0.33 eV too low (21%), and its energies to free an H atom 0.48 eV too high (18%). Some of the measured barriers count from H₂ dissolved in the oxide, which could move that first error by 0.1 eV (6%) either way. Those are all in Si, SiGe, SiC or SiO₂, and no other material's, passivant's or step's energy was checked. r²SCAN's anharmonic X–H stretches were on average 2.6% from 12 measured ones, some of them on free surfaces. That failed our check, as it did no better between like cases than predicting no change. Against 10 measured levels of dangling bonds at Si and SiC under SiO₂, HSE06 was 0.58 eV off on average (28% of the gap). That failed our check, as it did no better between like cases than predicting no change. On Si its +1/0 levels were on average 0.31 eV too low (28%), and its 0/−1 levels 0.13 eV too high (12%). On SiC those of a C adatom over a second-layer C, which may not be the measured centre, were 2.01 eV too high (62%). Against 46 measured levels of main-group defects in bulk crystals, placed in the middle of such stacks' channels, HSE06 gave a value for 43, and was 0.13 eV off on average (7% of the gap). That missed our marks, but beat predicting no change between like cases. Against 24 measured levels of transition metals placed likewise, HSE06 was 0.18 eV off on average (13% of the gap). That passed our check. Against 9 measured levels in insulators, which are less surely assigned, HSE06 gave a value for 7, and was 0.54 eV off on average (8% of the insulator's calculated gap), mostly too low. That missed our marks, but beat predicting no change between like cases. Against 36 measured valence offsets at insulators, HSE06 was 0.73 eV off on average (36% of their size), mostly too low. That missed our marks, but beat predicting no change between like cases. HSE06's isotropic hyperfine couplings were a median of 22% from 9 measured ones. That missed our marks, but beat predicting no change between like cases. On SiO₂ on strained Si₀.₇₅Ge₀.₂₅(001): The disorder of so small a cell leaves a built-in field of about 0.5 V/nm in the film, in HSE06, which shifts its levels with depth. The alloy's order has two planes of pure Si and two of half Ge in turn, which a trend with depth will follow. The three planes beside interface 2 have no Ge."}, {"for": ["50%: a vacancy of O, with Si₀.₅Ge₀.₅"], "about": "Plane-wave PAW DFT, with waves that fade out about a cutoff of 510 eV and end at 561, the one k-point (¼, ¼, ¼) and 0.01 eV of Gaussian smearing. The meta-GGA r²SCAN and the screened hybrid HSE06 each relaxed all the atoms, at a fixed lattice. The learned potential PET-MAD proposed the forms. Each defect is in its lowest held charge, and a group such as OH is whole unless a note says otherwise. A layer's band edges are calculated apart, in the same functional on a k-mesh, and lined up by the potential at its inner atoms. They are the bulk material's, and lack a thin layer's confinement, though a monolayer's are those of the lone sheet. A crystal's have r²SCAN's shift from spin–orbit coupling, which nothing else has, and a glass's lie in the tails of its bands. Against 10 measured activation energies of H₂'s reaction with dangling bonds and of the H's loss, with zero-point terms, HSE06 was 0.35 eV off on average (16% of their size). That missed our marks, but beat predicting no change between like cases. The others' mean misses were: HISS 0.36 eV (17%), r²SCAN 0.39 eV (18%). At the Si and Ge of a channel, its barriers counted from H₂ in the gas were on average 0.33 eV too low (21%), and its energies to free an H atom 0.48 eV too high (18%). Some of the measured barriers count from H₂ dissolved in the oxide, which could move that first error by 0.1 eV (6%) either way. Those are all in Si, SiGe, SiC or SiO₂, and no other material's, passivant's or step's energy was checked. r²SCAN's anharmonic X–H stretches were on average 2.6% from 12 measured ones, some of them on free surfaces. That failed our check, as it did no better between like cases than predicting no change. Against 10 measured levels of dangling bonds at Si and SiC under SiO₂, HSE06 was 0.58 eV off on average (28% of the gap). That failed our check, as it did no better between like cases than predicting no change. On Si its +1/0 levels were on average 0.31 eV too low (28%), and its 0/−1 levels 0.13 eV too high (12%). On SiC those of a C adatom over a second-layer C, which may not be the measured centre, were 2.01 eV too high (62%). Against 46 measured levels of main-group defects in bulk crystals, placed in the middle of such stacks' channels, HSE06 gave a value for 43, and was 0.13 eV off on average (7% of the gap). That missed our marks, but beat predicting no change between like cases. Against 24 measured levels of transition metals placed likewise, HSE06 was 0.18 eV off on average (13% of the gap). That passed our check. Against 9 measured levels in insulators, which are less surely assigned, HSE06 gave a value for 7, and was 0.54 eV off on average (8% of the insulator's calculated gap), mostly too low. That missed our marks, but beat predicting no change between like cases. Against 36 measured valence offsets at insulators, HSE06 was 0.73 eV off on average (36% of their size), mostly too low. That missed our marks, but beat predicting no change between like cases. HSE06's isotropic hyperfine couplings were a median of 22% from 9 measured ones. That missed our marks, but beat predicting no change between like cases. For SiO₂ on strained Si₀.₅Ge₀.₅(001), the HSE06 barrier for electrons from Si₀.₅Ge₀.₅ into amorphous SiO₂, as a mean over its interfaces, is 0.70 eV (23%) under one laboratory's measurement. On SiO₂ on strained Si₀.₅Ge₀.₅(001): The disorder of so small a cell leaves a built-in field of about 0.5 V/nm in the film, in HSE06, which shifts its levels with depth."}], "members": [{"member": "25%: a vacancy of O, with Si₀.₇₅Ge₀.₂₅", "note": "With the passivant: In r²SCAN the search found a lower electronic state for charge −1, whose energy is given without a relaxation of its own.", "HSE06": 1.72, "HISS": 2.02, "r²SCAN": 1.81}, {"member": "50%: a vacancy of O, with Si₀.₅Ge₀.₅", "HSE06": 1.69, "HISS": 2.03, "r²SCAN": 1.81}], "agreement": {"margin": 0.05, "all methods": {"on_each_member's_sign": {"agree": 2, "disagree": 0}, "on_each_pair's_order": {"agree": 0, "disagree": 0, "too_close_to_tell": 1}}, "HISS against HSE06": {"on_each_member's_sign": {"agree": 2, "disagree": 0}, "on_each_pair's_order": {"agree": 0, "disagree": 0, "too_close_to_tell": 1}, "mean_difference": 0.32, "mean_absolute_difference_as_percent_of_the_mean_size": 18.8, "mean_absolute_difference_in_changes_between_members_as_percent_of_their_mean_size": null}, "r²SCAN against HSE06": {"on_each_member's_sign": {"agree": 2, "disagree": 0}, "on_each_pair's_order": {"agree": 0, "disagree": 0, "too_close_to_tell": 1}, "mean_difference": 0.105, "mean_absolute_difference_as_percent_of_the_mean_size": 6.2, "mean_absolute_difference_in_changes_between_members_as_percent_of_their_mean_size": null}}}, {"quantity": "the energy that passivation takes up, in eV, with atoms exchanged with their elements and the Fermi level at mid-gap in the material that each member names", "methods_and_checks": [{"for": ["25%: a vacancy of O, with Si₀.₇₅Ge₀.₂₅"], "about": "Plane-wave PAW DFT, with waves that fade out about a cutoff of 510 eV and end at 561, the one k-point (¼, ¼, ¼) and 0.01 eV of Gaussian smearing. The meta-GGA r²SCAN and the screened hybrid HSE06 each relaxed all the atoms, at a fixed lattice. The learned potential PET-MAD proposed the forms. Each defect is in its lowest held charge, and a group such as OH is whole unless a note says otherwise. A layer's band edges are calculated apart, in the same functional on a k-mesh, and lined up by the potential at its inner atoms. They are the bulk material's, and lack a thin layer's confinement, though a monolayer's are those of the lone sheet. A crystal's have r²SCAN's shift from spin–orbit coupling, which nothing else has, and a glass's lie in the tails of its bands. Against 10 measured activation energies of H₂'s reaction with dangling bonds and of the H's loss, with zero-point terms, HSE06 was 0.35 eV off on average (16% of their size). That missed our marks, but beat predicting no change between like cases. The others' mean misses were: HISS 0.36 eV (17%), r²SCAN 0.39 eV (18%). At the Si and Ge of a channel, its barriers counted from H₂ in the gas were on average 0.33 eV too low (21%), and its energies to free an H atom 0.48 eV too high (18%). Some of the measured barriers count from H₂ dissolved in the oxide, which could move that first error by 0.1 eV (6%) either way. Those are all in Si, SiGe, SiC or SiO₂, and no other material's, passivant's or step's energy was checked. r²SCAN's anharmonic X–H stretches were on average 2.6% from 12 measured ones, some of them on free surfaces. That failed our check, as it did no better between like cases than predicting no change. Against 10 measured levels of dangling bonds at Si and SiC under SiO₂, HSE06 was 0.58 eV off on average (28% of the gap). That failed our check, as it did no better between like cases than predicting no change. On Si its +1/0 levels were on average 0.31 eV too low (28%), and its 0/−1 levels 0.13 eV too high (12%). On SiC those of a C adatom over a second-layer C, which may not be the measured centre, were 2.01 eV too high (62%). Against 46 measured levels of main-group defects in bulk crystals, placed in the middle of such stacks' channels, HSE06 gave a value for 43, and was 0.13 eV off on average (7% of the gap). That missed our marks, but beat predicting no change between like cases. Against 24 measured levels of transition metals placed likewise, HSE06 was 0.18 eV off on average (13% of the gap). That passed our check. Against 9 measured levels in insulators, which are less surely assigned, HSE06 gave a value for 7, and was 0.54 eV off on average (8% of the insulator's calculated gap), mostly too low. That missed our marks, but beat predicting no change between like cases. Against 36 measured valence offsets at insulators, HSE06 was 0.73 eV off on average (36% of their size), mostly too low. That missed our marks, but beat predicting no change between like cases. HSE06's isotropic hyperfine couplings were a median of 22% from 9 measured ones. That missed our marks, but beat predicting no change between like cases. On SiO₂ on strained Si₀.₇₅Ge₀.₂₅(001): The disorder of so small a cell leaves a built-in field of about 0.5 V/nm in the film, in HSE06, which shifts its levels with depth. The alloy's order has two planes of pure Si and two of half Ge in turn, which a trend with depth will follow. The three planes beside interface 2 have no Ge."}, {"for": ["50%: a vacancy of O, with Si₀.₅Ge₀.₅"], "about": "Plane-wave PAW DFT, with waves that fade out about a cutoff of 510 eV and end at 561, the one k-point (¼, ¼, ¼) and 0.01 eV of Gaussian smearing. The meta-GGA r²SCAN and the screened hybrid HSE06 each relaxed all the atoms, at a fixed lattice. The learned potential PET-MAD proposed the forms. Each defect is in its lowest held charge, and a group such as OH is whole unless a note says otherwise. A layer's band edges are calculated apart, in the same functional on a k-mesh, and lined up by the potential at its inner atoms. They are the bulk material's, and lack a thin layer's confinement, though a monolayer's are those of the lone sheet. A crystal's have r²SCAN's shift from spin–orbit coupling, which nothing else has, and a glass's lie in the tails of its bands. Against 10 measured activation energies of H₂'s reaction with dangling bonds and of the H's loss, with zero-point terms, HSE06 was 0.35 eV off on average (16% of their size). That missed our marks, but beat predicting no change between like cases. The others' mean misses were: HISS 0.36 eV (17%), r²SCAN 0.39 eV (18%). At the Si and Ge of a channel, its barriers counted from H₂ in the gas were on average 0.33 eV too low (21%), and its energies to free an H atom 0.48 eV too high (18%). Some of the measured barriers count from H₂ dissolved in the oxide, which could move that first error by 0.1 eV (6%) either way. Those are all in Si, SiGe, SiC or SiO₂, and no other material's, passivant's or step's energy was checked. r²SCAN's anharmonic X–H stretches were on average 2.6% from 12 measured ones, some of them on free surfaces. That failed our check, as it did no better between like cases than predicting no change. Against 10 measured levels of dangling bonds at Si and SiC under SiO₂, HSE06 was 0.58 eV off on average (28% of the gap). That failed our check, as it did no better between like cases than predicting no change. On Si its +1/0 levels were on average 0.31 eV too low (28%), and its 0/−1 levels 0.13 eV too high (12%). On SiC those of a C adatom over a second-layer C, which may not be the measured centre, were 2.01 eV too high (62%). Against 46 measured levels of main-group defects in bulk crystals, placed in the middle of such stacks' channels, HSE06 gave a value for 43, and was 0.13 eV off on average (7% of the gap). That missed our marks, but beat predicting no change between like cases. Against 24 measured levels of transition metals placed likewise, HSE06 was 0.18 eV off on average (13% of the gap). That passed our check. Against 9 measured levels in insulators, which are less surely assigned, HSE06 gave a value for 7, and was 0.54 eV off on average (8% of the insulator's calculated gap), mostly too low. That missed our marks, but beat predicting no change between like cases. Against 36 measured valence offsets at insulators, HSE06 was 0.73 eV off on average (36% of their size), mostly too low. That missed our marks, but beat predicting no change between like cases. HSE06's isotropic hyperfine couplings were a median of 22% from 9 measured ones. That missed our marks, but beat predicting no change between like cases. For SiO₂ on strained Si₀.₅Ge₀.₅(001), the HSE06 barrier for electrons from Si₀.₅Ge₀.₅ into amorphous SiO₂, as a mean over its interfaces, is 0.70 eV (23%) under one laboratory's measurement. On SiO₂ on strained Si₀.₅Ge₀.₅(001): The disorder of so small a cell leaves a built-in field of about 0.5 V/nm in the film, in HSE06, which shifts its levels with depth."}], "members": [{"member": "25%: a vacancy of O, with Si₀.₇₅Ge₀.₂₅", "note": "With the passivant: In r²SCAN the search found a lower electronic state for charge −1, whose energy is given without a relaxation of its own.", "HSE06": 0.55, "r²SCAN": 0.52}, {"member": "50%: a vacancy of O, with Si₀.₅Ge₀.₅", "HSE06": 0.57, "HISS": 0.23, "r²SCAN": 0.52}]}, {"quantity": "the level +1/0 with the passivant, in eV over the valence edge of the material that each member names", "methods_and_checks": [{"for": ["25%: a vacancy of O, with Si₀.₇₅Ge₀.₂₅"], "about": "Plane-wave PAW DFT, with waves that fade out about a cutoff of 510 eV and end at 561, the one k-point (¼, ¼, ¼) and 0.01 eV of Gaussian smearing. The meta-GGA r²SCAN and the screened hybrid HSE06 each relaxed all the atoms, at a fixed lattice. The learned potential PET-MAD proposed the forms. Each defect is in its lowest held charge, and a group such as OH is whole unless a note says otherwise. A layer's band edges are calculated apart, in the same functional on a k-mesh, and lined up by the potential at its inner atoms. They are the bulk material's, and lack a thin layer's confinement, though a monolayer's are those of the lone sheet. A crystal's have r²SCAN's shift from spin–orbit coupling, which nothing else has, and a glass's lie in the tails of its bands. Against 10 measured activation energies of H₂'s reaction with dangling bonds and of the H's loss, with zero-point terms, HSE06 was 0.35 eV off on average (16% of their size). That missed our marks, but beat predicting no change between like cases. The others' mean misses were: HISS 0.36 eV (17%), r²SCAN 0.39 eV (18%). At the Si and Ge of a channel, its barriers counted from H₂ in the gas were on average 0.33 eV too low (21%), and its energies to free an H atom 0.48 eV too high (18%). Some of the measured barriers count from H₂ dissolved in the oxide, which could move that first error by 0.1 eV (6%) either way. Those are all in Si, SiGe, SiC or SiO₂, and no other material's, passivant's or step's energy was checked. r²SCAN's anharmonic X–H stretches were on average 2.6% from 12 measured ones, some of them on free surfaces. That failed our check, as it did no better between like cases than predicting no change. Against 10 measured levels of dangling bonds at Si and SiC under SiO₂, HSE06 was 0.58 eV off on average (28% of the gap). That failed our check, as it did no better between like cases than predicting no change. On Si its +1/0 levels were on average 0.31 eV too low (28%), and its 0/−1 levels 0.13 eV too high (12%). On SiC those of a C adatom over a second-layer C, which may not be the measured centre, were 2.01 eV too high (62%). Against 46 measured levels of main-group defects in bulk crystals, placed in the middle of such stacks' channels, HSE06 gave a value for 43, and was 0.13 eV off on average (7% of the gap). That missed our marks, but beat predicting no change between like cases. Against 24 measured levels of transition metals placed likewise, HSE06 was 0.18 eV off on average (13% of the gap). That passed our check. Against 9 measured levels in insulators, which are less surely assigned, HSE06 gave a value for 7, and was 0.54 eV off on average (8% of the insulator's calculated gap), mostly too low. That missed our marks, but beat predicting no change between like cases. Against 36 measured valence offsets at insulators, HSE06 was 0.73 eV off on average (36% of their size), mostly too low. That missed our marks, but beat predicting no change between like cases. HSE06's isotropic hyperfine couplings were a median of 22% from 9 measured ones. That missed our marks, but beat predicting no change between like cases. On SiO₂ on strained Si₀.₇₅Ge₀.₂₅(001): The disorder of so small a cell leaves a built-in field of about 0.5 V/nm in the film, in HSE06, which shifts its levels with depth. The alloy's order has two planes of pure Si and two of half Ge in turn, which a trend with depth will follow. The three planes beside interface 2 have no Ge."}, {"for": ["50%: a vacancy of O, with Si₀.₅Ge₀.₅"], "about": "Plane-wave PAW DFT, with waves that fade out about a cutoff of 510 eV and end at 561, the one k-point (¼, ¼, ¼) and 0.01 eV of Gaussian smearing. The meta-GGA r²SCAN and the screened hybrid HSE06 each relaxed all the atoms, at a fixed lattice. The learned potential PET-MAD proposed the forms. Each defect is in its lowest held charge, and a group such as OH is whole unless a note says otherwise. A layer's band edges are calculated apart, in the same functional on a k-mesh, and lined up by the potential at its inner atoms. They are the bulk material's, and lack a thin layer's confinement, though a monolayer's are those of the lone sheet. A crystal's have r²SCAN's shift from spin–orbit coupling, which nothing else has, and a glass's lie in the tails of its bands. Against 10 measured activation energies of H₂'s reaction with dangling bonds and of the H's loss, with zero-point terms, HSE06 was 0.35 eV off on average (16% of their size). That missed our marks, but beat predicting no change between like cases. The others' mean misses were: HISS 0.36 eV (17%), r²SCAN 0.39 eV (18%). At the Si and Ge of a channel, its barriers counted from H₂ in the gas were on average 0.33 eV too low (21%), and its energies to free an H atom 0.48 eV too high (18%). Some of the measured barriers count from H₂ dissolved in the oxide, which could move that first error by 0.1 eV (6%) either way. Those are all in Si, SiGe, SiC or SiO₂, and no other material's, passivant's or step's energy was checked. r²SCAN's anharmonic X–H stretches were on average 2.6% from 12 measured ones, some of them on free surfaces. That failed our check, as it did no better between like cases than predicting no change. Against 10 measured levels of dangling bonds at Si and SiC under SiO₂, HSE06 was 0.58 eV off on average (28% of the gap). That failed our check, as it did no better between like cases than predicting no change. On Si its +1/0 levels were on average 0.31 eV too low (28%), and its 0/−1 levels 0.13 eV too high (12%). On SiC those of a C adatom over a second-layer C, which may not be the measured centre, were 2.01 eV too high (62%). Against 46 measured levels of main-group defects in bulk crystals, placed in the middle of such stacks' channels, HSE06 gave a value for 43, and was 0.13 eV off on average (7% of the gap). That missed our marks, but beat predicting no change between like cases. Against 24 measured levels of transition metals placed likewise, HSE06 was 0.18 eV off on average (13% of the gap). That passed our check. Against 9 measured levels in insulators, which are less surely assigned, HSE06 gave a value for 7, and was 0.54 eV off on average (8% of the insulator's calculated gap), mostly too low. That missed our marks, but beat predicting no change between like cases. Against 36 measured valence offsets at insulators, HSE06 was 0.73 eV off on average (36% of their size), mostly too low. That missed our marks, but beat predicting no change between like cases. HSE06's isotropic hyperfine couplings were a median of 22% from 9 measured ones. That missed our marks, but beat predicting no change between like cases. For SiO₂ on strained Si₀.₅Ge₀.₅(001), the HSE06 barrier for electrons from Si₀.₅Ge₀.₅ into amorphous SiO₂, as a mean over its interfaces, is 0.70 eV (23%) under one laboratory's measurement. On SiO₂ on strained Si₀.₅Ge₀.₅(001): The disorder of so small a cell leaves a built-in field of about 0.5 V/nm in the film, in HSE06, which shifts its levels with depth."}], "members": [{"member": "25%: a vacancy of O, with Si₀.₇₅Ge₀.₂₅", "note": "With the passivant: In r²SCAN the search found a lower electronic state for charge −1, whose energy is given without a relaxation of its own.", "HISS": 0.5, "r²SCAN": 0.08}, {"member": "50%: a vacancy of O, with Si₀.₅Ge₀.₅", "r²SCAN": -0.15}]}, {"quantity": "the level 0/−1 with the passivant, in eV over the valence edge of the material that each member names", "methods_and_checks": [{"for": ["25%: a vacancy of O, with Si₀.₇₅Ge₀.₂₅"], "about": "Plane-wave PAW DFT, with waves that fade out about a cutoff of 510 eV and end at 561, the one k-point (¼, ¼, ¼) and 0.01 eV of Gaussian smearing. The meta-GGA r²SCAN and the screened hybrid HSE06 each relaxed all the atoms, at a fixed lattice. The learned potential PET-MAD proposed the forms. Each defect is in its lowest held charge, and a group such as OH is whole unless a note says otherwise. A layer's band edges are calculated apart, in the same functional on a k-mesh, and lined up by the potential at its inner atoms. They are the bulk material's, and lack a thin layer's confinement, though a monolayer's are those of the lone sheet. A crystal's have r²SCAN's shift from spin–orbit coupling, which nothing else has, and a glass's lie in the tails of its bands. Against 10 measured activation energies of H₂'s reaction with dangling bonds and of the H's loss, with zero-point terms, HSE06 was 0.35 eV off on average (16% of their size). That missed our marks, but beat predicting no change between like cases. The others' mean misses were: HISS 0.36 eV (17%), r²SCAN 0.39 eV (18%). At the Si and Ge of a channel, its barriers counted from H₂ in the gas were on average 0.33 eV too low (21%), and its energies to free an H atom 0.48 eV too high (18%). Some of the measured barriers count from H₂ dissolved in the oxide, which could move that first error by 0.1 eV (6%) either way. Those are all in Si, SiGe, SiC or SiO₂, and no other material's, passivant's or step's energy was checked. r²SCAN's anharmonic X–H stretches were on average 2.6% from 12 measured ones, some of them on free surfaces. That failed our check, as it did no better between like cases than predicting no change. Against 10 measured levels of dangling bonds at Si and SiC under SiO₂, HSE06 was 0.58 eV off on average (28% of the gap). That failed our check, as it did no better between like cases than predicting no change. On Si its +1/0 levels were on average 0.31 eV too low (28%), and its 0/−1 levels 0.13 eV too high (12%). On SiC those of a C adatom over a second-layer C, which may not be the measured centre, were 2.01 eV too high (62%). Against 46 measured levels of main-group defects in bulk crystals, placed in the middle of such stacks' channels, HSE06 gave a value for 43, and was 0.13 eV off on average (7% of the gap). That missed our marks, but beat predicting no change between like cases. Against 24 measured levels of transition metals placed likewise, HSE06 was 0.18 eV off on average (13% of the gap). That passed our check. Against 9 measured levels in insulators, which are less surely assigned, HSE06 gave a value for 7, and was 0.54 eV off on average (8% of the insulator's calculated gap), mostly too low. That missed our marks, but beat predicting no change between like cases. Against 36 measured valence offsets at insulators, HSE06 was 0.73 eV off on average (36% of their size), mostly too low. That missed our marks, but beat predicting no change between like cases. HSE06's isotropic hyperfine couplings were a median of 22% from 9 measured ones. That missed our marks, but beat predicting no change between like cases. On SiO₂ on strained Si₀.₇₅Ge₀.₂₅(001): The disorder of so small a cell leaves a built-in field of about 0.5 V/nm in the film, in HSE06, which shifts its levels with depth. The alloy's order has two planes of pure Si and two of half Ge in turn, which a trend with depth will follow. The three planes beside interface 2 have no Ge."}, {"for": ["50%: a vacancy of O, with Si₀.₅Ge₀.₅"], "about": "Plane-wave PAW DFT, with waves that fade out about a cutoff of 510 eV and end at 561, the one k-point (¼, ¼, ¼) and 0.01 eV of Gaussian smearing. The meta-GGA r²SCAN and the screened hybrid HSE06 each relaxed all the atoms, at a fixed lattice. The learned potential PET-MAD proposed the forms. Each defect is in its lowest held charge, and a group such as OH is whole unless a note says otherwise. A layer's band edges are calculated apart, in the same functional on a k-mesh, and lined up by the potential at its inner atoms. They are the bulk material's, and lack a thin layer's confinement, though a monolayer's are those of the lone sheet. A crystal's have r²SCAN's shift from spin–orbit coupling, which nothing else has, and a glass's lie in the tails of its bands. Against 10 measured activation energies of H₂'s reaction with dangling bonds and of the H's loss, with zero-point terms, HSE06 was 0.35 eV off on average (16% of their size). That missed our marks, but beat predicting no change between like cases. The others' mean misses were: HISS 0.36 eV (17%), r²SCAN 0.39 eV (18%). At the Si and Ge of a channel, its barriers counted from H₂ in the gas were on average 0.33 eV too low (21%), and its energies to free an H atom 0.48 eV too high (18%). Some of the measured barriers count from H₂ dissolved in the oxide, which could move that first error by 0.1 eV (6%) either way. Those are all in Si, SiGe, SiC or SiO₂, and no other material's, passivant's or step's energy was checked. r²SCAN's anharmonic X–H stretches were on average 2.6% from 12 measured ones, some of them on free surfaces. That failed our check, as it did no better between like cases than predicting no change. Against 10 measured levels of dangling bonds at Si and SiC under SiO₂, HSE06 was 0.58 eV off on average (28% of the gap). That failed our check, as it did no better between like cases than predicting no change. On Si its +1/0 levels were on average 0.31 eV too low (28%), and its 0/−1 levels 0.13 eV too high (12%). On SiC those of a C adatom over a second-layer C, which may not be the measured centre, were 2.01 eV too high (62%). Against 46 measured levels of main-group defects in bulk crystals, placed in the middle of such stacks' channels, HSE06 gave a value for 43, and was 0.13 eV off on average (7% of the gap). That missed our marks, but beat predicting no change between like cases. Against 24 measured levels of transition metals placed likewise, HSE06 was 0.18 eV off on average (13% of the gap). That passed our check. Against 9 measured levels in insulators, which are less surely assigned, HSE06 gave a value for 7, and was 0.54 eV off on average (8% of the insulator's calculated gap), mostly too low. That missed our marks, but beat predicting no change between like cases. Against 36 measured valence offsets at insulators, HSE06 was 0.73 eV off on average (36% of their size), mostly too low. That missed our marks, but beat predicting no change between like cases. HSE06's isotropic hyperfine couplings were a median of 22% from 9 measured ones. That missed our marks, but beat predicting no change between like cases. For SiO₂ on strained Si₀.₅Ge₀.₅(001), the HSE06 barrier for electrons from Si₀.₅Ge₀.₅ into amorphous SiO₂, as a mean over its interfaces, is 0.70 eV (23%) under one laboratory's measurement. On SiO₂ on strained Si₀.₅Ge₀.₅(001): The disorder of so small a cell leaves a built-in field of about 0.5 V/nm in the film, in HSE06, which shifts its levels with depth."}], "members": [{"member": "25%: a vacancy of O, with Si₀.₇₅Ge₀.₂₅", "note": "With the passivant: In r²SCAN the search found a lower electronic state for charge −1, whose energy is given without a relaxation of its own.", "HSE06": 1.55, "HISS": 1.93, "TASK": 1.57, "r²SCAN": 1.22}, {"member": "50%: a vacancy of O, with Si₀.₅Ge₀.₅", "HSE06": 1.25, "HISS": 1.77, "TASK": 0.92, "r²SCAN": 1.0}], "agreement": {"margin": 0.05, "HISS against HSE06": {"on_each_member's_sign": {"agree": 2, "disagree": 0}, "on_each_pair's_order": {"agree": 1, "disagree": 0}, "mean_difference": 0.45, "mean_absolute_difference_as_percent_of_the_mean_size": 32.1, "mean_absolute_difference_in_changes_between_members_as_percent_of_their_mean_size": 46.7}, "TASK against HSE06": {"on_each_member's_sign": {"agree": 2, "disagree": 0}, "on_each_pair's_order": {"agree": 1, "disagree": 0}, "mean_difference": -0.155, "mean_absolute_difference_as_percent_of_the_mean_size": 12.5, "mean_absolute_difference_in_changes_between_members_as_percent_of_their_mean_size": 116.7}, "r²SCAN against HSE06": {"on_each_member's_sign": {"agree": 2, "disagree": 0}, "on_each_pair's_order": {"agree": 1, "disagree": 0}, "mean_difference": -0.29, "mean_absolute_difference_as_percent_of_the_mean_size": 20.7, "mean_absolute_difference_in_changes_between_members_as_percent_of_their_mean_size": 26.7}}}]}